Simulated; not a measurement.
{"formula": "BaMgAsF", "space_group": "P4/nmm", "property": "self-trapping of a carrier as a small polaron", "of": {"carrier": "hole"}, "method": {"name": "r²SCAN supercell at one k-point, searched from several distortions in PBEsol, with the carrier's self-interaction avoided by taking its energy from an orbital of the distorted, neutral cell and its forces from a run with a twentieth of it", "program": "VASP 6.6.1, with our DFT code for the permittivities", "known_error": "In 34 cases in oxides and halides, of which only three were free holes, it agreed with measurement on whether a carrier traps itself."}, "notes": ["A starting distortion around a single atom was calculated for As and F, and for no other element.", "The remaining notes are on the crystal's structure and ground state.", "The gap in r²SCAN is typically 20 to 30% too narrow, by our tests."], "structure": {"origin_choice": 2, "cell": {"a": 4.397, "c": 9.608}, "sites": [["Ba", "2c", 0.25, 0.25, 0.346], ["Mg", "2a", 0.75, 0.25, 0], ["As", "2c", 0.25, 0.25, 0.8401], ["F", "2b", 0.75, 0.25, 0.5]], "relaxed_in": "r²SCAN", "starting_structure": "a calculated one, made by putting other elements into a structure from the Materials Project or the Crystallography Open Database and relaxing it with the learned potential PET-OMat"}, "values": {"trapping_energy_eV": 0.0}, "ground_state": {"method": "r²SCAN", "program": "our DFT code", "energy_above_hull_meV_per_atom": 0, "magnetic_order": "none"}, "notes_on_the_results": {"notes": ["The supercell has 48 atoms, and its images lie 9.8 Å apart. In that cell, at one mean-value k-point, away from Γ, VASP relaxed three starting distortions with PBEsol, in which none bound the hole, and then the likeliest of them with r²SCAN. In r²SCAN, at that k-point, the undistorted cell's highest filled orbital is 88% on As, 6% on Mg and 6% on Ba, counting only what lies within spheres about the atoms.", "No self-trapped hole was found. From the likeliest starting structure it spread too far to count as localised in both functionals, even when the forces that it exerts on the atoms were artificially increased. So the trapping energy is given as 0. A large polaron, wider than the cell, isn't ruled out."]}, "run_times": {"this_property": ["Our DFT code, r²SCAN single point (8 atoms, 64 k-points): 8 s on 4 vCPUs (AMD EPYC).", "Our DFT code, r²SCAN DFPT Γ-point phonons, permittivity and Born charges with their ground state (8 atoms, 72 k-points, further k-points of its own for the field's response): 32 s on 16 vCPUs (AMD EPYC).", "pydefect, finite-size charge corrections: 4 s on 4 vCPUs (AMD EPYC)."]}}